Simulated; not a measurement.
{"material": "P6₃/mmc Os(10-10) on I4/m Nb₄N₅(100)", "family": "joints between two conductors", "design": {"substrate": "Nb4N5", "film": "Os", "fit": 1}, "method": "One abrupt interface between two stoichiometric slabs in vacuum, at 0 K, with the film strained to the substrate. Indices are on the axes of each space group's standard setting. Each crystal was relaxed beforehand in r²SCAN+rVV10 in VASP. The learned potential PET-MAD ranked its faces and endings, and with D3 chose the arrangement, and but for magnetic metals and some other magnets set the film's thinning and inner displacements and each slab's far face, which DFT holds as they are. r²SCAN+rVV10 in our DFT code (PAW, 480 eV, dipole correction) relaxed up to 6 Å on each side of the interface, and the same atoms of each slab alone, for up to three pairs of endings. The values are those of the pair with the highest work of separation less the cost of its two cuts, which is the potential's less what the bare slabs gain in DFT.", "check_against_measurements": {"summary": "The works were compared with published values for 30 pairs. The 6 pairs of solid elements, whose values rest on estimated surface energies, were 0.27 J/m² off (root mean square), but the 24 of a metal on a carbide, nitride or boride, mostly measured as liquid drops and then raised by 28% (the median by which the solid metals' calculated surface energies exceed their liquids' measured surface tensions), were 1.3 J/m² too high on average, and their differences hardly beat predicting none (1.15 against 1.26 J/m²). The work functions of 41 faces, nearly all of elements, were 0.31 eV off, and 0.11 eV too low on average. Works between other compounds, and the distance, are unchecked. About a fifth of the library was added after this comparison: most of its magnets, ordered alloys and semimetals, every crystal of over 24 atoms, and those with Pr, Nd or a noble gas.", "properties": {"work of separation": {"bar": "missed, with an error in a change of 1.18 J/m², against a bar of 0.45 and 1.44 for predicting no change", "least_change_taken_as_resolved": "1.45 J/m²"}, "contact potential": {"bar": "missed, with an error in a change of 0.41 eV, against a bar of 0.30 and 0.82 for predicting no change", "least_change_taken_as_resolved": "0.45 eV"}}}, "warnings": ["Nothing tests how far the two crystals would react in time, or whether this interface could be grown. Other faces, endings or oxygen contents can give very different values."], "substrate": {"formula": "Nb4N5", "space_group": "I4/m", "lattice_lengths_A": [6.866, 6.866, 4.275], "face": "(100)", "cells_in_the_ending": 1, "outer_planes_before_relaxing": "NbN, NbN at 0.8 Å, NbN at 1.4 Å, NbN at 2.1 Å", "on_the_relaxed_bare_face": "each element's outermost atom lies at a depth of 0.0 Å for N and 0.3 Å for Nb", "bare_work_function_eV": 3.14}, "film": {"formula": "Os", "space_group": "P6_3/mmc", "lattice_lengths_A": [2.728, 2.728, 4.315], "face": "(10-10)", "cells_in_the_ending": 1, "outer_planes_before_relaxing": "Os, Os at 0.8 Å, Os at 2.4 Å", "note": "The lattice lengths are the unstrained crystal's, and the bare levels the strained film's.", "bare_work_function_eV": 5.16}, "fit": "5 cells of Os(10-10) on 2 of Nb₄N₅(100), with [0001] along [001], in 58.7 Å² and 122 atoms; the film is strained by +0.7% and −0.9% in the plane and +0.1% along its normal", "values": {"work_of_separation_J_per_m2": 3.54, "shortest_distance_across_A": 2.02, "contact_potential_eV": 2.01}, "standard_errors": {"work_of_separation_J_per_m2": 0.04, "contact_potential_eV": 0.04, "shortest_distance_across_A": 0.01}, "definitions": {"work_of_separation_J_per_m2": "The energy to part the interface into two relaxed slabs, with the film still strained.", "shortest_distance_across_A": "The shortest distance between an atom of the substrate and one of the film.", "contact_potential_eV": "The film's work function less the substrate's, on the bare faces that join.", "standard_errors": "Rough allowances for tied endings, a field in a slab, charge in r²SCAN's bands or a semimetal's gap on the k-mesh. They aren't statistical, and leave out the method's own error."}, "search": ["the learned potential PET-MAD, with D3's dispersion, relaxed 30 placings of 3 pairs of endings, and has a work of separation of 3.15 J/m² for this one", "Nb₄N₅ ends, before relaxing and in one cell of its face, in NbN, NbN at 0.8 Å, NbN at 1.4 Å, NbN at 2.1 Å", "Os ends, before relaxing and in one cell of its face, in Os, Os at 0.8 Å, Os at 2.4 Å"], "other_endings": ["in the same DFT with Nb₄N₅ ending in NbN, NbN at 0.8 Å, N at 1.5 Å, NbN at 2.2 Å, which ranks 0.25 J/m² behind: contact potential +2.09 eV and work of separation 3.47 J/m², with a bare work function of 3.06 eV for Nb₄N₅ and Os–N nearest across (its joined cell's furthest atom, of Nb, moved 0.30 Å)", "in the same DFT with Nb₄N₅ ending in N, NbN at 0.7 Å, NbN at 1.4 Å, NbN at 2.0 Å, which ranks 0.34 J/m² behind: contact potential +0.70 eV and work of separation 3.24 J/m², with a bare work function of 4.45 eV for Nb₄N₅ and Os–N nearest across (its joined cell's furthest atom, of N, moved 0.93 Å; less sure, for the start of a reaction or of mixing)", "another pair of endings ties with the first, in this ranking or in the potential's alone, so its values could have come first"], "bonding": "shortest distance across 2.02 Å (Os–N, the film's atom first); contacts within 1.17 times their covalent radii and 0.7 Å of both atoms' shortest: Os–N 5.1 per nm² at 2.02–2.20 Å, Os–Nb 10.2 per nm² at 2.38–3.02 Å", "structure": {"cell_A": [[4.275, 0.0, 0.0], [0.0, 13.731, 0.0], [0.0, 0.0, 38.4]], "symbols": "N N Nb N Nb Nb N Nb N N N Nb N Nb Nb N Nb N N N Nb N Nb Nb N Nb N N N Nb N Nb Nb N Nb N N N Nb N Nb Nb N Nb N N N Nb N Nb Nb N Nb N N N Nb N Nb Nb N Nb N N N Nb N Nb Nb N Nb N Os Os Os Os Os Os Os Os Os Os Os Os Os Os Os Os Os Os Os Os Os Os Os Os Os Os Os Os Os Os Os Os Os Os Os Os Os Os Os Os Os Os Os Os Os Os Os Os Os Os", "substrate_atoms": 72, "positions_from_the_learned_potential_A": [[0.01, 7.11, 6.81], [2.14, 2.22, 7.42], [0.0, 2.07, 7.53], [0.01, 4.16, 7.83], [2.14, 4.11, 8.28], [0.0, 6.16, 8.37], [2.14, 6.19, 8.76], [2.14, 1.4, 9.44], [0.0, 1.34, 9.38], [2.14, 3.46, 10.08], [0.0, 5.56, 10.73], [2.14, 5.51, 10.87], [2.14, 0.64, 11.54], [0.0, 0.71, 11.55], [2.14, 2.71, 12.04], [0.0, 2.8, 12.2], [4.28, 4.92, 12.8], [2.14, 4.76, 12.89], [0.0, 6.87, 13.52], [2.14, 2.11, 14.16], [0.0, 1.95, 14.24], [4.27, 4.07, 14.83], [2.14, 4.17, 14.94], [0.0, 6.12, 15.5], [2.14, 6.26, 15.57], [2.14, 1.58, 16.23], [4.27, 1.34, 16.29], [2.13, 3.42, 16.95], [4.27, 5.56, 17.67], [2.13, 5.33, 17.5], [2.13, 0.71, 18.23], [4.27, 0.86, 18.23], [2.14, 2.6, 19.24], [4.27, 2.77, 18.93], [0.0, 4.63, 19.61], [2.14, 4.74, 19.5], [0.01, 0.24, 6.81], [2.14, 9.08, 7.42], [0.0, 8.93, 7.53], [0.01, 11.03, 7.83], [2.14, 10.98, 8.28], [0.0, 13.03, 8.37], [2.14, 13.06, 8.76], [2.14, 8.27, 9.44], [0.0, 8.21, 9.38], [2.14, 10.33, 10.08], [0.0, 12.42, 10.73], [2.14, 12.37, 10.87], [2.14, 7.51, 11.54], [0.0, 7.58, 11.55], [2.14, 9.58, 12.04], [0.0, 9.66, 12.2], [4.28, 11.78, 12.8], [2.14, 11.62, 12.89], [0.0, 13.73, 13.52], [2.14, 8.98, 14.16], [0.0, 8.81, 14.24], [4.27, 10.94, 14.86], [2.14, 11.02, 15.01], [0.0, 12.97, 15.53], [2.14, 13.1, 15.66], [2.14, 8.38, 16.21], [4.27, 8.18, 16.32], [2.13, 10.28, 16.98], [4.27, 12.44, 17.76], [2.14, 12.24, 17.64], [2.13, 7.51, 18.27], [4.27, 7.69, 18.31], [2.14, 9.48, 18.98], [4.27, 9.6, 18.95], [0.0, 11.44, 19.71], [2.14, 11.84, 19.81], [4.27, 3.55, 31.59], [2.14, 2.18, 30.93], [0.0, 2.18, 29.37], [2.14, 0.81, 28.58], [0.0, 3.55, 26.98], [2.14, 2.18, 26.22], [0.0, 2.17, 24.63], [2.14, 0.79, 23.93], [0.0, 3.53, 22.32], [2.14, 2.1, 21.62], [4.27, 6.3, 31.59], [2.14, 4.93, 30.93], [0.0, 4.93, 29.37], [2.14, 3.55, 28.58], [0.0, 6.3, 26.98], [2.14, 4.94, 26.19], [0.0, 4.94, 24.59], [2.14, 3.57, 23.87], [0.0, 6.32, 22.2], [2.14, 4.9, 21.48], [4.27, 9.05, 31.59], [2.14, 7.67, 30.93], [0.0, 7.67, 29.37], [2.14, 6.3, 28.58], [0.0, 9.05, 26.98], [2.14, 7.68, 26.2], [0.0, 7.68, 24.58], [2.14, 6.31, 23.8], [0.0, 9.04, 22.24], [2.14, 7.72, 21.47], [4.27, 11.79, 31.59], [2.14, 10.42, 30.93], [0.0, 10.42, 29.37], [2.14, 9.04, 28.58], [0.0, 11.79, 26.98], [2.14, 10.42, 26.18], [0.0, 10.41, 24.59], [2.14, 9.04, 23.8], [0.0, 11.81, 22.31], [2.14, 10.42, 21.45], [4.27, 0.81, 31.59], [2.14, 13.17, 30.93], [0.0, 13.16, 29.37], [2.14, 11.79, 28.58], [0.0, 0.81, 26.98], [2.14, 13.16, 26.21], [0.0, 13.17, 24.64], [2.14, 11.82, 23.83], [0.01, 0.77, 22.3], [2.14, 13.18, 21.42]], "relaxed_positions_A": [[0.01, 7.11, 6.81], [2.14, 2.22, 7.42], [0.0, 2.07, 7.53], [0.01, 4.16, 7.83], [2.14, 4.11, 8.28], [0.0, 6.16, 8.37], [2.14, 6.19, 8.76], [2.14, 1.4, 9.44], [0.0, 1.34, 9.38], [2.14, 3.46, 10.08], [0.0, 5.56, 10.73], [2.14, 5.51, 10.87], [2.14, 0.64, 11.54], [0.0, 0.71, 11.55], [2.14, 2.71, 12.04], [0.0, 2.8, 12.2], [4.28, 4.92, 12.8], [2.14, 4.76, 12.89], [0.0, 6.87, 13.52], [2.14, 2.11, 14.16], [0.0, 1.95, 14.24], [4.28, 4.09, 14.82], [2.14, 4.15, 14.99], [0.0, 6.14, 15.51], [2.14, 6.26, 15.56], [2.14, 1.61, 16.23], [4.28, 1.34, 16.33], [2.14, 3.41, 17.0], [4.28, 5.55, 17.73], [2.14, 5.34, 17.51], [2.14, 0.72, 18.28], [4.28, 0.88, 18.27], [2.14, 2.61, 19.34], [4.28, 2.76, 19.03], [0.0, 4.66, 19.69], [2.14, 4.75, 19.55], [0.01, 0.24, 6.81], [2.14, 9.08, 7.42], [0.0, 8.93, 7.53], [0.01, 11.03, 7.83], [2.14, 10.98, 8.28], [0.0, 13.03, 8.37], [2.14, 13.06, 8.76], [2.14, 8.27, 9.44], [0.0, 8.21, 9.38], [2.14, 10.33, 10.08], [0.0, 12.42, 10.73], [2.14, 12.37, 10.87], [2.14, 7.51, 11.54], [0.0, 7.58, 11.55], [2.14, 9.58, 12.04], [0.0, 9.66, 12.2], [4.28, 11.78, 12.8], [2.14, 11.62, 12.89], [0.0, 13.73, 13.52], [2.14, 8.98, 14.16], [0.0, 8.81, 14.24], [4.28, 10.96, 14.86], [2.14, 11.02, 15.04], [0.0, 13.01, 15.53], [2.14, 13.09, 15.69], [2.14, 8.37, 16.22], [4.28, 8.16, 16.35], [2.14, 10.27, 17.0], [4.28, 12.48, 17.84], [2.14, 12.19, 17.68], [2.14, 7.5, 18.28], [4.28, 7.69, 18.36], [2.14, 9.47, 19.03], [4.28, 9.57, 18.96], [0.0, 11.4, 19.76], [2.14, 11.86, 19.88], [4.27, 3.5, 31.64], [2.14, 2.13, 30.97], [0.0, 2.13, 29.41], [2.14, 0.75, 28.62], [0.0, 3.5, 27.02], [2.14, 2.13, 26.26], [0.0, 2.12, 24.68], [2.14, 0.74, 23.97], [0.0, 3.47, 22.34], [2.14, 2.04, 21.65], [4.27, 6.25, 31.64], [2.14, 4.87, 30.97], [0.0, 4.87, 29.41], [2.14, 3.5, 28.62], [0.0, 6.25, 27.02], [2.14, 4.89, 26.22], [0.0, 4.89, 24.62], [2.14, 3.5, 23.89], [0.0, 6.28, 22.22], [2.14, 4.85, 21.57], [4.27, 8.99, 31.64], [2.14, 7.62, 30.97], [0.0, 7.62, 29.41], [2.14, 6.24, 28.62], [0.0, 8.99, 27.02], [2.14, 7.62, 26.23], [0.0, 7.62, 24.63], [2.14, 6.26, 23.83], [0.0, 8.99, 22.28], [2.14, 7.68, 21.45], [4.27, 11.74, 31.64], [2.14, 10.37, 30.97], [0.0, 10.36, 29.41], [2.14, 8.99, 28.62], [0.0, 11.74, 27.02], [2.14, 10.36, 26.22], [0.0, 10.35, 24.63], [2.14, 8.97, 23.83], [0.0, 11.76, 22.37], [2.14, 10.4, 21.52], [4.27, 0.75, 31.64], [2.14, 13.11, 30.97], [0.0, 13.11, 29.41], [2.14, 11.74, 28.62], [0.0, 0.75, 27.02], [2.14, 13.1, 26.25], [0.0, 13.12, 24.68], [2.14, 11.77, 23.89], [0.0, 0.72, 22.34], [2.14, 13.12, 21.5]], "largest_force_eV_per_A": 0.072}, "run_times": ["structure search with the learned potential PET-MAD and D3 (122 atoms): 228 s on 16 vCPUs (AMD EPYC).", "r²SCAN+rVV10 relaxation of a slab in our DFT code, 7 runs (50 to 122 atoms): 73 to 656 s each on 16 vCPUs (AMD EPYC, Intel Xeon).", "r²SCAN+rVV10 single point of a slab in our DFT code, 7 runs (50 to 122 atoms): 46 to 296 s each on 16 vCPUs (AMD EPYC, Intel Xeon)."]}